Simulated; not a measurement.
{"formula": "La2PtCu3Al4", "space_group": "P-4m2", "property": "electric field gradients and quadrupole couplings", "method": {"name": "r²SCAN", "program": "dft", "known_error": "These runs use's own PAW data, which differ from the ground state's."}, "notes": ["The gradients are for atoms at rest. Vzz is the tensor's principal value of largest size. A coupling is the size of eQVzz/h, for the isotope's tabulated quadrupole moment Q (Stone, IAEA, INDC(NDS)-0833, 2021). A site's number counts its element's sites in the structure's order.", "Spin–orbit coupling is left out, which can move the gradients at and beside Pt. In our tests it moved some heavy elements' by next to nothing, and Bi's in Bi₂Se₃ by over half.", "We haven't compared a gradient at Pt with measurement, so the known error doesn't cover it."], "caution": "Some of these results are doubtful; see the notes after them.", "structure": {"cell": {"a": 4.285, "c": 10.285}, "sites": [["La", "2g", 0, 0.5, 0.2497], ["Pt", "1a", 0, 0, 0], ["Cu", "1b", 0.5, 0.5, 0], ["Cu", "2g", 0, 0.5, 0.6293], ["Al", "1c", 0.5, 0.5, 0.5], ["Al", "1d", 0, 0, 0.5], ["Al", "2g", 0, 0.5, 0.8746]], "relaxed_in": "r²SCAN", "starting_structure": "a calculated one from the Alexandria database"}, "values": {"sites": {"La": {"Vzz_1e21_V_per_m2": 3.84, "asymmetry": 0.46, "isotope": "139La", "quadrupole_coupling_size_MHz": 19.1, "highest_NQR_line_MHz": 4.01}, "Pt": {"Vzz_1e21_V_per_m2": -7.24, "asymmetry": 0.0, "Vzz_axis": "along c"}, "Cu1": {"Vzz_1e21_V_per_m2": null}, "Cu2": {"Vzz_1e21_V_per_m2": 0.8, "asymmetry": 0.53, "isotope": "63Cu", "quadrupole_coupling_size_MHz": 4.23, "highest_NQR_line_MHz": 2.21}, "Al1": {"Vzz_1e21_V_per_m2": -1.05, "asymmetry": 0.0, "isotope": "27Al", "quadrupole_coupling_size_MHz": 3.71, "highest_NQR_line_MHz": 1.11}, "Al2": {"Vzz_1e21_V_per_m2": -1.02, "asymmetry": 0.0, "isotope": "27Al", "quadrupole_coupling_size_MHz": 3.6, "highest_NQR_line_MHz": 1.08}, "Al3": {"Vzz_1e21_V_per_m2": -0.92, "asymmetry": 0.59, "isotope": "27Al", "quadrupole_coupling_size_MHz": 3.25, "highest_NQR_line_MHz": 0.921}}}, "ground_state": {"method": "r²SCAN", "program": "dft", "energy_above_hull_meV_per_atom": 57, "magnetic_order": "none"}, "notes_on_the_results": {"notes": ["In 10²¹ V/m², Vzz comes out as −0.08 (asymmetry 0.00) at Cu1. That isn't given as a value, since it changes much with the k-points.", "By Löwdin's projections in the DFT code, Pt's d orbitals hold 9.05 electrons, and dxy + dx²−y² − (dxz + dyz)/2 − dz² is −0.01, with z along the axis of Vzz. These counts move charge from anions to cations, so they compare only between sites with like neighbours, and to about 0.03 electron. A positive imbalance makes Vzz more positive, but uneven p orbitals, which aren't counted, often outweigh it.", "The gradient at Pt is what is left of large parts that cancel.", "At La, Cu2, Al1, Al2 and Al3, a coarser mesh of k-points may change the gradient by up to a quarter, or by 0.04 × 10²¹ V/m² where it is small."]}, "run_times": {"this_property": ["r²SCAN single point with electric field gradients (10 atoms, 2,250 k-points): 1.7 min on 4 vCPUs (Intel Xeon).", "r²SCAN single point with electric field gradients on a coarser k-mesh as a check (10 atoms, 968 k-points): 79 s on 4 vCPUs (Intel Xeon).", "r²SCAN single point (10 atoms, 486 k-points): 37 s on 4 vCPUs (AMD EPYC).", "Together these used 15 vCPU-minutes."]}}